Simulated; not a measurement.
{"material": "amorphous SiO₂/largely crystalline HfO₂ with an oxide layer of 75% Ta and 25% Sr", "family": "dipole layers between amorphous silica and largely crystalline hafnia", "design": {"dopant": "Ta", "codopant": "Sr", "share": 25}, "added_cations_1e14_per_cm2": {"Sr": 1.81, "Ta": 5.44}, "method": "Learned potentials made this structure. NEP89 quenched the two films, and PET-MAD relaxed them, and then, with every mass set to 25 u, melted the middle of the stack at 5000 K, held it at 3200 K for 4.5 ps, cooled it to 1400 K in 9 ps and then to 100 K, and relaxed it. r²SCAN at 500 eV (PAW, Γ point, dipole correction) then relaxed it for up to 12 steps, towards 0.12 eV/Å. Atoms tagged 0 stayed where the potentials put them, and those tagged 2 moved as one body. The undoped stacks' and crystalline oxides' values were calculated beforehand in the DFT code, with the same PAW files. A threshold shift is the vacuum step of a blank, which is the same stack with a layer of HfO₂, less this stack's.", "check_against_measurements": "This method missed its check: for six elements, differences between mean shifts were 0.32 V off, where 0.25 was allowed and predicting no change gives 0.44. That supports a large change's direction, and not its size. The other quantities are unchecked. Measured with Sr alone, in other stacks: the most negative of five caps of unknown dose (Kirsch et al., Applied Physics Letters, 2008), whose shifts were 0.25 to 0.6 V in size (Sivasubramani et al., VLSI Symposium 2007).", "limits": "There is no silicon channel, gate metal or fixed charge, and the layer was put at the interface by hand. The potentials have no explicit long-range electrostatics. PET-MAD's energies favour large dipoles more than r²SCAN's do, so it probably exaggerates differences between layers. The slab's free faces can set its gap. The melt's height is fixed by an assumed volume for each oxide, which the added thickness mostly repeats.", "note": "This is one small glass. Its step scatters from glass to glass by 0.6 to 1.2 V, depending on the layer, so only the mean of many is a prediction. A state's shares are as the DFT code divides it among the atoms, and another division would give other shares.", "zero_of_the_shifts": "The blank only adds HfO₂ to HfO₂, which should shift nothing, yet its vacuum step lies 0.26 ± 0.05 V from that of the stack with no layer, for an unknown cause. So the zero of these shifts is unsure by about that much, and those from the blank were mostly more negative than the measured ones.", "threshold_shift_of_all_cells_V": {"mean": -0.465, "standard_error": 0.065, "cells": 127, "mean_from_the_stack_with_no_layer": -0.205}, "r2SCAN": {"vacuum_step_hafnia_less_silica_eV": -1.225, "slab_gap_eV": 3.995, "highest_filled_state_shares": {"O": 0.95, "Si": 0.03, "Hf": 0.0, "Ta": 0.01, "Sr": 0.01}, "lowest_empty_state_shares": {"O": 0.35, "Si": 0.02, "Hf": 0.01, "Ta": 0.62, "Sr": 0.0}, "threshold_shift_V": -0.778, "largest_force_left_eV_per_angstrom": 0.087, "dopants": {"Sr": {"effective_coordination_number": 5.73, "oxygen_bond_angstrom": 2.588, "share_of_its_oxygens_on_Si": 0.5, "share_of_its_oxygens_on_Hf": 0.36}, "Ta": {"effective_coordination_number": 5.34, "oxygen_bond_angstrom": 1.961, "share_of_its_oxygens_on_Si": 0.37, "share_of_its_oxygens_on_Hf": 0.44}}, "Si_O_Si_bridges": 43, "oxygens_on_one_Si": 10, "O_O_bonds": 0}, "structure_from_the_learned_potentials": {"cell_angstrom": [10.5, 10.5, 30.0], "elements": "O O Si O Si Si Si O O O O Si O O O O O O O Si O Si O Si O Si Si O O Si O Si O O O O O Si O O Si O Si Si O O Si O O O O Si Si O O O Si O Si O O O O O O O O Si O Si Si O Hf O O Hf O Hf O O Hf O Hf O O O O O Hf Hf O O Hf O O O O Hf O O Hf O O O O O O O Hf Hf O O O O Hf O Hf O Hf Hf O O Hf Hf Hf O O Hf O O Hf O Hf O O O O Hf O Hf O O O O Ta O Sr O O Ta O O Ta Ta O O O O Ta O O O O O Ta O Sr O O", "tags": "0111000110110110100101010110110110111100010001011111101100011000100111012211111112222121122112112121121111221221212222211222112122222111221121211111111111111111111111111", "positions_angstrom": [[1.367, 3.552, 9.087], [9.417, 7.184, 13.52], [6.789, 5.006, 9.592], [7.089, 5.866, 12.777], [2.68, 0.043, 7.292], [1.785, 3.06, 7.59], [7.221, 2.867, 5.975], [5.073, 9.78, 14.054], [9.183, 10.291, 10.871], [1.906, 1.447, 7.523], [6.816, 9.557, 11.808], [3.372, 7.459, 12.007], [5.672, 4.278, 8.678], [0.153, 2.059, 13.747], [4.832, 7.142, 12.638], [3.459, 10.0, 8.638], [2.18, 4.355, 13.61], [0.466, 3.497, 6.665], [2.461, 7.602, 8.617], [1.637, 4.892, 15.051], [6.526, 1.433, 5.574], [1.672, 9.558, 13.373], [8.234, 2.994, 7.328], [7.604, 10.302, 10.553], [9.153, 5.465, 6.598], [5.64, 5.867, 12.067], [7.136, 2.56, 11.521], [6.089, 9.77, 6.808], [7.13, 1.34, 10.496], [6.573, 9.594, 13.44], [8.081, 5.749, 8.916], [0.28, 10.327, 10.595], [2.559, 3.294, 11.302], [5.876, 3.805, 6.188], [10.443, 3.478, 11.429], [1.026, 9.931, 11.959], [4.633, 4.605, 12.324], [1.164, 2.878, 10.547], [10.291, 7.312, 7.911], [7.688, 7.738, 7.386], [4.943, 3.433, 7.499], [8.306, 2.547, 12.671], [8.811, 6.591, 7.718], [9.366, 3.856, 6.445], [3.839, 0.305, 6.144], [3.67, 8.425, 10.757], [5.399, 0.698, 6.54], [2.646, 6.047, 11.618], [0.503, 9.072, 14.417], [5.945, 6.069, 10.489], [2.53, 8.232, 13.096], [0.004, 7.547, 14.677], [7.876, 6.782, 13.835], [5.242, 8.067, 8.598], [7.286, 3.901, 10.668], [1.173, 6.432, 14.811], [3.756, 8.474, 9.169], [8.5, 3.417, 5.056], [6.584, 8.789, 7.975], [5.939, 2.33, 12.609], [2.466, 0.195, 14.192], [1.533, 9.385, 6.995], [3.312, 3.668, 7.288], [7.314, 9.8, 9.024], [7.364, 0.367, 14.074], [0.505, 9.265, 9.388], [5.182, 1.82, 7.731], [9.858, 3.142, 12.933], [7.818, 5.979, 15.246], [2.998, 4.553, 12.217], [1.046, 8.33, 8.174], [0.861, 1.306, 10.265], [8.434, 9.636, 23.41], [4.936, 0.571, 24.937], [3.241, 6.366, 19.373], [3.324, 7.897, 17.571], [1.659, 9.466, 21.279], [5.098, 5.362, 19.175], [8.389, 9.298, 21.225], [4.924, 9.32, 21.22], [10.174, 2.7, 20.801], [10.181, 5.504, 23.128], [1.429, 4.385, 23.414], [3.184, 0.248, 23.125], [3.182, 5.495, 23.119], [0.419, 4.164, 15.907], [10.184, 0.253, 23.117], [6.785, 4.027, 19.402], [1.469, 5.284, 19.513], [6.683, 6.971, 24.51], [1.431, 0.57, 24.938], [4.952, 3.758, 17.728], [4.972, 10.494, 19.449], [1.429, 3.012, 24.888], [4.702, 9.872, 17.318], [5.575, 3.735, 14.896], [4.928, 3.013, 24.892], [8.424, 5.225, 19.533], [3.181, 2.969, 22.932], [6.642, 9.158, 19.271], [6.66, 2.619, 20.778], [8.43, 5.824, 24.944], [8.463, 1.546, 20.934], [1.446, 4.142, 21.297], [10.243, 4.139, 19.357], [1.424, 1.562, 21.05], [10.182, 8.227, 22.931], [6.682, 8.225, 22.927], [6.677, 7.86, 20.818], [10.183, 6.974, 24.516], [4.933, 5.822, 24.933], [4.832, 4.065, 21.112], [10.184, 2.977, 22.93], [8.502, 4.043, 21.285], [3.183, 6.968, 24.507], [3.183, 8.221, 22.923], [10.184, 1.72, 24.512], [6.684, 0.252, 23.12], [6.684, 1.718, 24.515], [3.195, 2.73, 20.749], [10.316, 1.158, 19.222], [8.434, 0.57, 24.938], [1.432, 9.635, 23.409], [3.183, 1.718, 24.516], [10.045, 7.761, 20.966], [6.708, 1.15, 19.177], [8.432, 8.265, 24.884], [3.252, 7.797, 20.899], [4.932, 8.263, 24.881], [8.435, 3.012, 24.886], [4.932, 4.38, 23.413], [6.684, 5.5, 23.122], [8.433, 4.387, 23.416], [2.779, 3.856, 19.158], [9.804, 6.866, 19.025], [8.387, 6.674, 21.143], [1.435, 8.264, 24.882], [4.934, 9.634, 23.409], [10.366, 9.214, 19.644], [8.381, 10.488, 19.507], [1.435, 5.823, 24.939], [3.216, 9.016, 19.29], [6.678, 2.973, 22.935], [4.908, 1.524, 20.877], [6.704, 2.174, 14.374], [9.506, 4.497, 13.766], [6.98, 7.869, 17.0], [7.108, 8.202, 14.129], [5.024, 6.744, 20.958], [3.978, 10.38, 15.535], [1.208, 9.797, 17.677], [8.592, 4.892, 17.468], [10.443, 8.342, 17.8], [1.445, 0.107, 19.694], [3.074, 1.037, 19.25], [5.453, 1.403, 15.596], [3.112, 1.613, 16.233], [1.466, 7.053, 17.712], [4.276, 3.204, 16.169], [9.752, 7.632, 16.116], [2.939, 4.574, 15.982], [1.336, 6.815, 20.943], [8.151, 2.81, 15.505], [3.144, 8.7, 15.76], [8.984, 4.482, 15.724], [8.826, 9.49, 17.698], [0.658, 1.186, 15.798], [4.863, 6.692, 17.485], [6.828, 6.521, 19.148]]}, "structure_after_r2SCAN": {"cell_angstrom": [10.5, 10.5, 30.0], "elements": "O O Si O Si Si Si O O O O Si O O O O O O O Si O Si O Si O Si Si O O Si O Si O O O O O Si O O Si O Si Si O O Si O O O O Si Si O O O Si O Si O O O O O O O O Si O Si Si O Hf O O Hf O Hf O O Hf O Hf O O O O O Hf Hf O O Hf O O O O Hf O O Hf O O O O O O O Hf Hf O O O O Hf O Hf O Hf Hf O O Hf Hf Hf O O Hf O O Hf O Hf O O O O Hf O Hf O O O O Ta O Sr O O Ta O O Ta Ta O O O O Ta O O O O O Ta O Sr O O", "tags": "0111000110110110100101010110110110111100010001011111101100011000100111012211111112222121122112112121121111221221212222211222112122222111221121211111111111111111111111111", "positions_angstrom": [[1.367, 3.552, 9.087], [9.608, 7.157, 13.503], [6.8, 4.999, 9.588], [7.241, 5.882, 12.743], [2.68, 0.043, 7.292], [1.785, 3.06, 7.59], [7.221, 2.867, 5.975], [5.27, 9.799, 14.005], [9.263, 10.324, 10.858], [1.906, 1.447, 7.523], [6.935, 9.546, 11.785], [3.494, 7.437, 12.009], [5.672, 4.278, 8.678], [0.258, 1.982, 13.709], [4.954, 7.138, 12.648], [3.459, 10.0, 8.638], [2.352, 4.264, 13.565], [0.466, 3.497, 6.665], [2.461, 7.602, 8.617], [1.876, 4.854, 15.005], [6.526, 1.433, 5.574], [1.812, 9.55, 13.372], [8.234, 2.994, 7.328], [7.686, 10.309, 10.53], [9.153, 5.465, 6.598], [5.77, 5.869, 12.075], [7.232, 2.555, 11.504], [6.089, 9.77, 6.808], [7.243, 1.355, 10.46], [6.769, 9.585, 13.42], [8.081, 5.749, 8.916], [0.362, 10.32, 10.615], [2.713, 3.282, 11.229], [5.876, 3.805, 6.188], [10.585, 3.463, 11.426], [1.102, 9.884, 11.972], [4.79, 4.582, 12.32], [1.288, 2.853, 10.543], [10.291, 7.312, 7.911], [7.688, 7.738, 7.386], [4.943, 3.433, 7.499], [8.424, 2.584, 12.638], [8.811, 6.591, 7.718], [9.366, 3.856, 6.445], [3.839, 0.305, 6.144], [3.726, 8.415, 10.754], [5.399, 0.698, 6.54], [2.789, 6.017, 11.615], [0.679, 9.038, 14.445], [5.998, 6.084, 10.486], [2.656, 8.218, 13.091], [0.212, 7.495, 14.656], [8.063, 6.758, 13.814], [5.242, 8.067, 8.598], [7.317, 3.906, 10.661], [1.392, 6.382, 14.733], [3.756, 8.474, 9.169], [8.5, 3.417, 5.056], [6.584, 8.789, 7.975], [6.07, 2.263, 12.606], [2.641, 0.177, 14.175], [1.533, 9.385, 6.995], [3.312, 3.668, 7.288], [7.314, 9.8, 9.024], [7.591, 0.339, 14.043], [0.505, 9.265, 9.388], [5.182, 1.82, 7.731], [10.006, 3.106, 12.916], [8.019, 5.941, 15.217], [3.158, 4.517, 12.178], [1.046, 8.33, 8.174], [1.006, 1.274, 10.286], [8.833, 9.521, 23.354], [5.335, 0.456, 24.881], [3.608, 6.27, 19.29], [3.689, 7.86, 17.5], [2.044, 9.364, 21.215], [5.502, 5.345, 19.098], [8.78, 9.21, 21.158], [5.323, 9.22, 21.164], [10.552, 2.618, 20.741], [10.58, 5.389, 23.072], [1.829, 4.27, 23.358], [3.583, 0.133, 23.069], [3.581, 5.38, 23.063], [0.67, 4.099, 15.839], [10.583, 0.138, 23.061], [7.151, 3.988, 19.357], [1.87, 5.156, 19.487], [7.083, 6.856, 24.454], [1.831, 0.455, 24.882], [5.278, 3.757, 17.656], [5.356, 10.419, 19.411], [1.828, 2.897, 24.832], [5.006, 9.819, 17.247], [5.825, 3.725, 14.838], [5.328, 2.898, 24.836], [8.802, 5.168, 19.491], [3.581, 2.854, 22.876], [7.032, 9.108, 19.206], [7.038, 2.552, 20.717], [8.83, 5.709, 24.888], [8.847, 1.462, 20.876], [1.848, 4.046, 21.243], [10.619, 4.087, 19.305], [1.801, 1.472, 21.012], [10.582, 8.112, 22.875], [7.082, 8.11, 22.871], [7.072, 7.791, 20.757], [10.583, 6.859, 24.46], [5.332, 5.707, 24.877], [5.218, 3.958, 21.07], [10.583, 2.862, 22.874], [8.886, 3.946, 21.222], [3.583, 6.854, 24.451], [3.582, 8.106, 22.867], [10.584, 1.605, 24.456], [7.084, 0.137, 23.064], [7.083, 1.603, 24.459], [3.592, 2.621, 20.703], [10.703, 1.12, 19.166], [8.833, 0.455, 24.882], [1.832, 9.52, 23.353], [3.582, 1.603, 24.46], [10.426, 7.693, 20.901], [7.083, 1.101, 19.119], [8.832, 8.15, 24.827], [3.626, 7.696, 20.836], [5.331, 8.148, 24.825], [8.834, 2.897, 24.83], [5.332, 4.266, 23.357], [7.083, 5.385, 23.066], [8.832, 4.272, 23.359], [3.136, 3.717, 19.102], [10.126, 6.862, 18.957], [8.778, 6.587, 21.109], [1.834, 8.149, 24.826], [5.334, 9.52, 23.353], [10.745, 9.168, 19.586], [8.761, 10.437, 19.442], [1.834, 5.708, 24.883], [3.61, 8.93, 19.246], [7.077, 2.858, 22.878], [5.306, 1.423, 20.842], [6.925, 2.153, 14.339], [9.707, 4.482, 13.729], [7.346, 7.884, 16.953], [7.308, 8.188, 14.101], [5.414, 6.66, 20.872], [4.197, 10.367, 15.508], [1.584, 9.774, 17.649], [8.928, 4.838, 17.434], [10.805, 8.306, 17.745], [1.827, 0.037, 19.646], [3.471, 0.954, 19.221], [5.687, 1.407, 15.59], [3.349, 1.6, 16.2], [1.82, 7.052, 17.621], [4.544, 3.189, 16.131], [10.003, 7.515, 16.118], [3.204, 4.568, 15.911], [1.712, 6.73, 20.87], [8.377, 2.789, 15.484], [3.408, 8.669, 15.705], [9.222, 4.456, 15.678], [9.224, 9.521, 17.614], [0.879, 1.212, 15.806], [5.247, 6.68, 17.436], [7.232, 6.485, 19.076]]}, "run_times": ["melt and quench of 2 cells with the learned potential PET-MAD, 64 runs (169 atoms): 2,132 to 3,980 s each on 4 vCPUs (AMD EPYC, Intel Xeon).", "r²SCAN relaxation, 128 runs (169 atoms): 130 to 752 s each on 16 vCPUs (AMD EPYC, Intel Xeon).", "HSE06 single point, 4 runs (169 atoms): 419 to 652 s each on 16 vCPUs (AMD EPYC)."]}